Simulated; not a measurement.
{"material": "amorphous Ge₁₃As₈Te₇₂Se₇", "family": "infrared chalcogenide glasses", "design": {"base": "Te", "second": "Ge", "second_percent": 13, "third": "Se", "third_percent": 7, "fourth": "As", "fourth_percent": 8}, "nominal_atomic_percent": {"As": 8.0, "Ge": 13.0, "Se": 7.0, "Te": 72.0}, "method": "One cell of this glass, which learned potentials quenched from the melt and DFT then relaxed. One cell's values scatter about the glass's. The melts were cooled under a load, which was chosen to bring six trial glasses near their measured densities. So fast a quench leaves more disorder than a real glass has, and the composition may really crystallise or unmix. VASP then calculated the cells in r²SCAN+rVV10 at one k-point, without spin. A cell counts as relaxed if no force is over 0.15 eV/Å. A learned potential proposes how the ions follow a strain or a field, and directions in which it slides are pinned. That can leave one cell's modulus a fifth too high. The moduli are Voigt's averages, an upper bound. Neighbours are counted within 0.4 Å of the sum of their covalent radii but not across four-membered rings, and their means are over the atoms. The mean bond length averages each kind of bond's median. The formation energy is from the elements' crystals and molecules, whose runs had their own cutoff and k-meshes, with no correction. The electrons' responses are plain r²SCAN's. The spectrum is of independent electrons on a finer mesh, with the empty bands raised by HSE06's shift. Tauc's line is fitted where α is 100,000 to 400,000 per cm. The index is at 1550 nm, from that spectrum alone. The index leaves out the defects' absorption, below the Tauc gap or under 0.25 eV in r²SCAN. A nearly gapless cell's index can be a fifth from the others'.", "check_against_measurements": {"summary": "Against measurements on chalcogenide films and glasses, this method's mean error, and its root-mean-square error in a change, were: density 3% low and 4% (32 cases, and 1 with no value); Young's modulus 14% low and 20% (32 cases); index 7% high and 11% (18 cases); dielectric constant κ 4% high and 24% (8 cases, and 2 with no value); Tauc gap 22% low and 29% (27 cases). Over amorphous materials of all sorts, they were 1% high and 2% for 50 bond lengths, and 1% high and 13% for 53 coordination numbers. Between like materials the Tauc gap did no better than predicting no change. There were too few cases to judge dielectric constant κ. No formation energy or thermal conductivity was compared.", "properties": {"density": {"bar": "met", "least_change_taken_as_resolved": "10%"}, "Young's modulus": {"bar": "missed, with an error in a change of 20%, against a bar of 13% and 44% for predicting no change", "least_change_taken_as_resolved": "22%"}, "refractive index": {"bar": "missed, with an error in a change of 11%, against a bar of 3.5% and 22% for predicting no change", "least_change_taken_as_resolved": "13%"}, "mean bond length": {"bar": "missed, with an error in a change of 2.7% among films, against a bar of 2% and 22% for predicting no change", "least_change_taken_as_resolved": "4%"}, "mean coordination number": {"bar": "missed, with an error in a change of 13% (15% among films), against a bar of 10% and 69% for predicting no change", "least_change_taken_as_resolved": "17%"}}, "failed": {"Tauc gap, between like materials": "an error in a change of 29%, against a bar of 9% and 24% for predicting no change"}}, "atoms_in_the_cell": {"As": 8, "Ge": 13, "Se": 7, "Te": 72}, "density_g_per_cm3": 5.418, "youngs_modulus_gpa": 16.982, "mean_coordination": 2.4, "mean_bond_length_angstrom": 2.691, "formation_energy_ev_per_atom": 0.088, "refractive_index": 4.51, "tauc_gap_ev": 0.467, "bulk_modulus_gpa": 14.076, "shear_modulus_gpa": 6.537, "hse06_gap_between_levels_at_gamma_ev": 0.37, "failures": ["It gave no response to a field. Its gap in r²SCAN is under 0.25 eV, which is too narrow for a finite field."], "structure_from_the_learned_potential": {"cubic_cell_side_angstrom": 14.927, "positions_angstrom": {"As": [[9.38, 14.558, 1.61], [8.196, 3.353, 4.084], [11.02, 5.217, 8.263], [4.087, 9.411, 3.489], [13.27, 9.295, 12.055], [9.837, 11.48, 11.959], [10.657, 6.673, 12.105], [11.725, 13.327, 4.358]], "Ge": [[3.526, 12.599, 12.628], [6.73, 0.509, 11.605], [5.935, 12.61, 9.37], [9.65, 9.648, 13.574], [10.394, 10.399, 6.616], [7.173, 4.939, 0.877], [8.731, 13.419, 6.784], [9.238, 7.668, 4.374], [6.708, 10.03, 6.907], [9.496, 9.975, 9.993], [1.631, 8.265, 5.187], [5.589, 5.971, 2.408], [10.14, 4.384, 2.976]], "Se": [[8.512, 7.788, 12.519], [2.72, 10.338, 5.595], [9.115, 11.644, 5.051], [2.582, 3.008, 9.232], [10.396, 11.822, 8.494], [6.0, 12.515, 6.997], [7.786, 14.072, 9.954]], "Te": [[12.406, 11.769, 11.819], [13.995, 1.838, 13.65], [6.508, 10.238, 10.267], [3.447, 4.699, 3.065], [8.434, 1.899, 12.974], [9.371, 6.311, 1.324], [2.261, 14.47, 14.646], [7.031, 13.428, 2.217], [11.511, 0.007, 10.802], [12.556, 3.011, 8.345], [10.617, 12.227, 1.233], [1.998, 7.291, 10.818], [10.023, 0.356, 4.776], [12.77, 10.164, 5.562], [4.417, 8.562, 7.453], [3.625, 11.556, 1.926], [12.08, 3.127, 12.017], [11.495, 9.3, 3.271], [1.305, 14.792, 3.664], [5.511, 0.884, 4.193], [3.696, 6.608, 5.346], [8.44, 10.375, 0.793], [11.772, 8.337, 10.094], [0.42, 13.138, 6.453], [9.698, 14.543, 13.91], [7.532, 2.511, 1.64], [13.905, 5.534, 11.817], [6.583, 9.967, 4.213], [5.886, 6.372, 8.496], [0.882, 8.331, 2.67], [0.076, 4.407, 3.565], [1.019, 2.299, 5.829], [1.812, 1.627, 1.573], [5.381, 2.341, 10.284], [2.254, 4.232, 12.464], [4.703, 6.735, 10.954], [0.072, 10.978, 14.677], [1.809, 5.145, 0.134], [11.179, 5.689, 4.949], [0.18, 7.611, 7.288], [3.761, 13.69, 4.56], [10.6, 4.413, 14.082], [1.791, 0.339, 7.747], [3.568, 13.384, 10.076], [11.981, 8.69, 14.297], [5.369, 8.228, 1.151], [5.474, 14.924, 0.487], [11.731, 2.755, 1.753], [13.25, 6.88, 3.294], [14.827, 10.021, 8.501], [12.865, 14.425, 6.462], [9.26, 8.114, 7.122], [2.096, 10.05, 10.398], [4.643, 3.097, 13.52], [4.709, 2.78, 6.061], [14.685, 13.643, 13.704], [10.213, 1.448, 8.709], [14.125, 6.117, 14.461], [0.669, 1.842, 11.298], [14.08, 14.827, 9.726], [4.547, 10.107, 12.458], [7.014, 5.7, 4.665], [14.483, 11.498, 2.443], [9.611, 4.871, 10.463], [13.164, 14.043, 2.159], [6.527, 5.169, 13.315], [6.267, 1.296, 7.828], [8.996, 3.977, 7.131], [6.036, 13.356, 13.219], [0.79, 4.263, 7.857], [13.144, 2.441, 4.169], [2.753, 9.579, 0.097]]}}, "structure_relaxed_by_dft": {"cubic_cell_side_angstrom": 15.122, "positions_angstrom": {"As": [[9.762, 14.754, 1.702], [8.3, 3.493, 3.951], [11.093, 5.364, 8.643], [4.037, 9.524, 3.631], [13.255, 9.466, 11.918], [10.011, 11.839, 11.869], [10.609, 6.835, 12.273], [12.204, 13.423, 4.468]], "Ge": [[3.802, 12.613, 12.986], [6.977, 0.308, 11.808], [5.832, 12.641, 9.522], [9.732, 10.023, 13.538], [10.513, 10.661, 6.437], [7.344, 5.092, 0.735], [9.054, 13.671, 6.76], [9.126, 7.887, 4.392], [6.534, 10.106, 7.124], [9.574, 10.477, 9.803], [1.503, 8.219, 5.262], [5.498, 5.967, 2.112], [10.268, 4.704, 3.044]], "Se": [[8.548, 8.042, 12.713], [2.62, 10.306, 5.599], [9.117, 11.889, 4.983], [2.69, 2.82, 9.827], [10.799, 12.234, 8.217], [5.642, 12.473, 7.188], [7.777, 14.124, 9.953]], "Te": [[12.605, 11.988, 11.703], [13.774, 1.827, 13.88], [6.577, 10.35, 10.59], [3.268, 4.748, 2.642], [8.776, 1.729, 13.049], [9.429, 6.618, 1.391], [2.574, 14.437, 14.954], [7.362, 13.811, 2.439], [11.719, 0.038, 11.02], [12.495, 3.103, 8.486], [10.917, 12.374, 1.319], [1.967, 7.282, 11.058], [10.553, 0.266, 5.042], [12.792, 10.045, 5.276], [4.329, 8.324, 7.495], [3.7, 11.651, 2.034], [11.981, 3.326, 12.212], [11.346, 9.262, 3.063], [1.388, 15.079, 3.753], [5.569, 1.201, 4.457], [3.598, 6.584, 5.269], [8.557, 10.794, 0.604], [11.59, 8.619, 10.041], [0.83, 13.352, 6.64], [9.97, 14.603, 14.227], [7.874, 2.679, 1.495], [14.012, 5.176, 11.295], [6.466, 10.179, 4.407], [5.883, 6.276, 8.607], [0.528, 8.346, 2.753], [15.089, 4.694, 4.267], [1.274, 2.397, 6.209], [1.82, 1.476, 1.473], [5.661, 2.296, 10.573], [2.394, 4.145, 13.337], [4.625, 6.55, 11.103], [0.126, 11.002, 14.84], [1.445, 5.561, 0.441], [11.106, 6.031, 5.187], [15.067, 7.613, 7.28], [3.892, 14.132, 4.595], [10.91, 4.881, 14.295], [1.994, 0.334, 8.089], [3.593, 13.517, 10.487], [11.997, 8.887, 14.164], [5.505, 8.348, 1.072], [5.863, 14.987, 0.494], [11.997, 3.041, 1.978], [13.302, 6.741, 3.058], [15.011, 9.961, 8.652], [13.403, 14.556, 6.52], [9.353, 8.469, 7.157], [2.141, 10.008, 10.435], [4.832, 3.16, 14.043], [4.889, 2.936, 6.523], [0.231, 13.539, 13.7], [10.406, 1.374, 8.949], [14.519, 6.529, 13.584], [0.473, 1.473, 11.887], [14.243, 15.03, 9.863], [4.596, 10.076, 12.651], [6.804, 5.655, 4.445], [14.599, 11.448, 2.437], [9.471, 4.938, 10.66], [13.456, 14.094, 2.165], [6.762, 5.098, 13.336], [6.396, 1.23, 8.116], [9.138, 4.788, 6.973], [6.395, 13.308, 13.451], [1.32, 4.253, 8.289], [13.126, 2.67, 4.438], [2.874, 9.6, 0.312]]}}, "run_times": ["melt and quench on a learned NEP in LAMMPS, and an anneal on PET-MAD-S 1.6, 6 runs (100 atoms): 701 to 1,382 s each on 4 vCPUs (AMD EPYC, Intel Xeon).", "r²SCAN+rVV10 relaxation in VASP, 6 runs (100 atoms): 1,334 to 3,497 s each on 16 vCPUs (AMD EPYC).", "a step, with no result, 4 runs: 81 to 17,141 s each on 16 vCPUs (AMD EPYC, Intel Xeon).", "r²SCAN+rVV10 elastic constants in VASP, 6 runs (100 atoms): 1,772 to 2,369 s each on 16 vCPUs (AMD EPYC).", "HSE06 levels in VASP, 4 runs (100 atoms): 154 to 262 s each on 16 vCPUs (AMD EPYC, Intel Xeon).", "r²SCAN optical spectrum in VASP, 4 runs (100 atoms): 408 to 1,142 s each on 16 vCPUs (AMD EPYC, Intel Xeon)."]}